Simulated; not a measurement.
{"step": "IrF6* → IrF5* + F*", "covered_by": "F*, 10 in the cell, or 9.7 a nm²", "face": "Ir(111)", "about": "Part of a network of reactions for the thermal atomic layer deposition of Ir on itself. The slab was cut from the crystal at rev-vdW-DF2's lattice (a = 3.859 Å), and is 11.1 Å thick, with its lowest 67% of atoms held. In rev-vdW-DF2's tests of this slab with Cl, CO and an adatom, a finer k-mesh than the energies' moved an energy of adsorption by up to 0.02 eV (1.0%), a wider cell (where the site was the same) by 0.05 eV (2.3%), and more held layers by 0.06 eV (2.9%), where the percentages are of those energies' mean size.", "method": "Plane-wave PAW DFT in our DFT code. rev-vdW-DF2 made the structures and vibrations, from starts that learned potentials proposed, and r²SCAN+rVV10, optB88-vdW and RPBE are single points on those structures. optB88-vdW is close kin to rev-vdW-DF2, so their agreement shows little. RPBE has no dispersion, so it binds large fragments too weakly, to the slab and to each other. A star marks what is adsorbed. Energies are electronic, with no zero-point energy unless they say so. PET-MAD ran with D3 dispersion. The slab is Ir96, with its lowest 64 atoms held, in a cell of 1.03 nm² by 27.5 Å, with a dipole correction. Its k-mesh is 2×2 shifted for structures and 3×3 shifted for energies, which are extrapolated from a Gaussian smearing of 0.2 eV. Each energy had a search for lower electronic states. rev-vdW-DF2's also tested for a magnet, and the other methods have spin only where it found one. In a bond or a structure the slab's atoms are marked (s) and the layer's (l), and z is from the slab's highest atom under the layer alone. Atoms count as bonded within 1.22 times the sum of their covalent radii plus 0.1 Å, and hollows of different stacking aren't told apart. Wavenumbers are with the slab held still, so by the reduced mass the stretch of a bond to one of its atoms is too low, by up to about half where that atom is much the lighter. The layer is held still too, so the stretch of a heavy atom's bond to one of its light atoms can be several times too low. The layer's copies are spectators, and whatever the equation names is added to them. Every structure has that same count, which stay whole on the slab but are arranged anew, and its energy is taken against the layer alone, as its own search arranged it, which needn't be the lowest way. What is added can squeeze the spectators into the rest of a small cell, which can cost more than on a wide face at this coverage. Only a metal atom that is added, bare or in a complex, may bond to spectators, and not if one of its ligands is their like. Any other bond to one counts as another species, and so as another step. Whether such a layer would form, or last at a process's temperature, isn't tested here. Each reactant and product is at its lowest found, in a cell of its own with the whole layer. But IrF6* was sought by landing the free molecule, so a lower form may lie behind a barrier. A path may pass through such a form, and the values still count from the given one.", "the_layer_alone_in_rev-vdW-DF2": {"copies_by_their_bonds": {"F to 1 Ir": 10}}, "search": "The learned potential PET-MAD began 18 scans and 40 guesses with the bonds half made, tried tops in 112 further arrangements of the spectators, and refined the lowest. DFT tried 2 of its lowest paths, and a lower one may exist. Moves between sites, of the spectators too, are taken to be faster than the step.", "known_errors": ["Against 15 barriers of small molecules on Ru, Rh, Ir and NiAl, derived from measurements (three are those of functionals that match molecular beams, one of them RPBE), the mean absolute error was 0.41 eV (46% of the mean size) in rev-vdW-DF2, 0.50 (55%) in r²SCAN+rVV10, 0.35 (39%) in optB88-vdW and 0.16 (18%) in RPBE. On average rev-vdW-DF2 put the 7 from the gas 0.56 eV (77%) too low, the 5 splittings on the surface 0.29 eV (31%) too low and the 3 recombinations 0.28 eV (22%) too high. In rev-vdW-DF2, 29 differences between them of over 0.2 eV (0.87 on average) were 58% off, and 86% had the right sign. So rev-vdW-DF2 missed our pass mark (0.2 eV and 25%, with differences under 50% off and 85% right in sign). RPBE met it. Trends between faces are barely tested. No measured case had a halogen, a precursor or a large ligand, or was on Mo or a silicide.", "In all 26 whole reactions that were checked against tabulated enthalpies (of metal halides, carbonyls and RuO₄), all four methods put the way from the gaseous precursor to the film too far uphill, by a mean 1.6 to 1.9 eV a molecule (47% to 57% of the mean size). Their spread doesn't show this error, and how it's shared among the steps is unknown.", "That check is of clean faces. Among spectators only two values were checked, water's binding among O on Ru and CO's barrier to burning among O on Rh (with 0.44 of a layer, against the measured 0.5), and the mean absolute error was 0.18 eV (20% of the mean size) in rev-vdW-DF2, 0.33 (37%) in r²SCAN+rVV10, 0.18 (21%) in optB88-vdW and 0.27 (30%) in RPBE. These are too few for a pass.", "A lower arrangement may exist. A fragment that is no step's reactant has seldom had such a start.", "Of 161 random states and tops on covered faces, a search twice as long from another seed found one lower by over 0.1 eV for 29 (18%), by 1.12 eV at most, and only a higher one for 25. It found one for 1 of the 2 that had none.", "In 14 random cases with no spin in the narrower cells, VASP's r²SCAN+rVV10 gave the saddles' heights over their two ends within 0.008 eV of this program's on average (1.0% of their mean size), and 0.04 eV at worst."], "outcome": "The top is a saddle that was converged on DFT's forces, with a negative curvature along its mode. DFT relaxations from its two sides gave the structures before and after it. Those could stop at 0.05 eV/Å, so either may be a shelf and no true minimum.", "top_above_the_reactants_eV": {"covered": {"rev-vdW-DF2": 0.51, "r²SCAN+rVV10": 0.61, "optB88-vdW": 0.54, "RPBE": 0.72, "range": "0.21 eV, 35% of their mean size (0.10 eV without RPBE)"}, "clean": {"rev-vdW-DF2": 0.17, "r²SCAN+rVV10": 0.16, "optB88-vdW": 0.18, "RPBE": 0.47}}, "top_above_the_free_molecule_eV": {"covered": {"rev-vdW-DF2": -1.71, "r²SCAN+rVV10": -2.29, "optB88-vdW": -1.87, "RPBE": 0.11, "range": "2.40 eV, 161% of their mean size (0.58 eV without RPBE)", "signs": "differ, but only by RPBE's"}, "clean": {"rev-vdW-DF2": -2.17, "r²SCAN+rVV10": -2.75, "optB88-vdW": -2.34, "RPBE": -0.74}}, "rise_of_the_top_from_the_clean_face_eV": {"rev-vdW-DF2": 0.46, "r²SCAN+rVV10": 0.47, "optB88-vdW": 0.47, "RPBE": 0.84, "range": "0.38 eV, 68% of their mean size (0.01 eV without RPBE)", "signs": "agree"}, "entrance": "PET-MAD pressed the molecule through the layer onto the slab and lifted it off in several ways, and DFT relaxed only the highest point of the lowest one or two, with the height of its centre held and springs that keep its bonds from stretching far, which can raise it. A point whose layer then moved by over 0.8 Å is passed over, so the easiest way in may be lower. It lay 3.5 Å from the slab, and at -0.42 eV against the free molecule in rev-vdW-DF2. So no clear barrier over the gas was seen, but the potential may hide one further in.", "rates": {"about": "By transition-state theory, at kT/h over the highest in free energy of the top and the two sides, with no tunnelling, diffusion or count of equivalent paths. Where two fragments meet, a constant is per site, and is to be multiplied by both coverages. The adsorbate's atoms vibrate harmonically on a rigid slab, with imaginary modes and those under 50 cm⁻¹ raised to that, which understates the entropy of what is loosely bound. They leave out the layer's own vibrations and the entropy of its arrangements. The products apart have no energy here, so no rise to them is counted.", "°C": [200, 300, 400], "forward": {"rev-vdW-DF2_zero_point_change_to_the_top_eV": -0.02, "rev-vdW-DF2_prefactor_over_the_top_at_300_°C_per_s": "5.0e+12", "log10_rate_constant_per_s": {"rev-vdW-DF2": [7.5, 8.4, 9.1], "r²SCAN+rVV10": [6.4, 7.6, 8.3], "optB88-vdW": [7.1, 8.1, 8.8], "RPBE": [5.3, 6.6, 7.5], "range": [2.2, 1.8, 1.6], "range_without_RPBE": [1.1, 0.8, 0.8]}}, "from_the_gas": {"about": "Of an ideal gas that is trapped at every collision, and then either leaves or takes this step, on 15 sites a nm². It assumes a free way to where the path begins, which may be a ready hole in the layer, so the real chance may be orders of magnitude lower.", "collisions_per_site_and_s_at_10_Pa": [4600.0, 4200.0, 3900.0], "log10_chance_per_collision_if_the_way_in_is_free": {"rev-vdW-DF2": [0.0, 0.0, 0.0], "r²SCAN+rVV10": [0.0, 0.0, 0.0], "optB88-vdW": [0.0, 0.0, 0.0], "RPBE": [-5.9, -5.5, -5.2], "range": [5.9, 5.5, 5.2], "range_without_RPBE": [0.0, 0.0, 0.0]}}}, "in_rev-vdW-DF2": {"apart": {"IrF6*": "F to 1 Ir (×3)"}, "along_the_path": {"before": {"eV_against_the_top_on_the_structures_mesh": -0.06, "parting_Ir1–F2_Å": 2.23, "bonded": "Ir to 1 Ir; F to 1 Ir (×3)"}, "top": {"eV_against_the_top_on_the_structures_mesh": 0.0, "parting_Ir1–F2_Å": 2.66, "bonded": "Ir to 1 Ir; F to 1 Ir (×3)"}, "after": {"eV_against_the_top_on_the_structures_mesh": -0.1, "parting_Ir1–F2_Å": 3.33, "bonded": "Ir to 1 Ir; F to 1 Ir (×3)"}}, "at_the_top": {"bonds_to_the_slab_Å": {"Ir1–Ir(s)": [2.58], "F2–Ir(s)": [1.96], "F4–Ir(s)": [2.06], "F6–Ir(s)": [2.03]}, "own_bonds_Å": {"Ir1–F3": 1.87, "Ir1–F4": 2.2, "Ir1–F5": 1.85, "Ir1–F6": 2.16, "Ir1–F7": 1.87}, "bader_charge_e": -1.04, "bader_charges_e": {"Ir1": 1.8, "F2": -0.51, "F3": -0.44, "F4": -0.54, "F5": -0.42, "F6": -0.53, "F7": -0.41}, "work_function_eV": {"the_layer_alone": 8.0, "with_it": 8.38}, "wavenumbers_cm-1": "81i 54 69 96 112 123 149 185 198 207 224 238 267 279 306 417 468 499 624 636 659", "to_the_nearest_spectators_Å": ["F5–F(l) 2.46", "F6–F(l) 2.80", "F2–F(l) 2.85"], "structure_Å": "Ir1 0.00 0.00 2.57; F2 1.22 -2.27 1.91; F3 1.72 -0.11 3.29; F4 -2.11 -0.11 1.98; F5 -0.62 -1.34 3.70; F6 1.02 1.78 1.91; F7 -0.82 1.41 3.48; Ir(s) 0.04 -0.24 0.00; Ir(s) 1.36 -2.58 -0.02; Ir(s) -2.64 -0.25 -0.01; Ir(s) 1.35 2.06 -0.07; F(l) -1.41 -2.74 1.83; F(l) -0.01 4.39 1.87; F(l) 4.05 -2.58 1.87"}}, "run_times": ["a search for a fragment's layers with the learned potential PET-MAD (118 atoms): 2,085 s on 16 vCPUs (AMD EPYC).", "anneals by molecular dynamics, and relaxations with a learned potential, and not DFT (106 atoms): 127 s on one shared H100.", "relaxations with a learned potential, and not DFT (106 atoms): 1 s on one shared H100.", "rev-vdW-DF2 relaxation of a slab in our DFT code, 4 runs (106 atoms): 62 to 95 s each on 16 vCPUs (AMD EPYC).", "rev-vdW-DF2 single point on a slab in our DFT code, with a search for lower electronic states, 3 runs (106 to 113 atoms): 51 to 1,838 s each on 16 vCPUs (AMD EPYC, Intel Xeon).", "a search for a fragment's poses with the learned potential PET-MAD (103 atoms): 430 s on 16 vCPUs (AMD EPYC).", "a search for a step's saddles with the learned potential PET-MAD, 2 runs (103 to 113 atoms): 902 to 1,995 s each on 16 vCPUs (AMD EPYC, Intel Xeon).", "a search for a fragment's poses among spectators with the learned potential PET-MAD (113 atoms): 848 s on 16 vCPUs (Intel Xeon).", "rev-vdW-DF2 search for a saddle and its ends in our DFT code, with the learned potential PET-MAD choosing the steps (113 atoms): 1,923 s on 16 vCPUs (AMD EPYC).", "r²SCAN+rVV10 single point on a slab in our DFT code, with a search for lower electronic states, 2 runs (106 to 113 atoms): 230 to 610 s each on 16 vCPUs (AMD EPYC, Intel Xeon).", "optB88-vdW single point on a slab in our DFT code, with a search for lower electronic states, 2 runs (106 to 113 atoms): 83 to 132 s each on 16 vCPUs (AMD EPYC).", "RPBE single point on a slab in our DFT code, with a search for lower electronic states, 2 runs (106 to 113 atoms): 55 to 127 s each on 16 vCPUs (AMD EPYC, Intel Xeon).", "rev-vdW-DF2 force constants of an adsorbate by finite differences in our DFT code, 2 runs (113 atoms): 749 to 875 s each on 16 vCPUs (AMD EPYC, Intel Xeon)."]}